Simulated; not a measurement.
{"formula": "CrCuAl2", "space_group": "P4/mmm", "property": "magnetic ground state among collinear orders", "method": {"name": "r²SCAN", "program": "dft", "known_error": "On metals of V to Ni other than oxides and halides in our tests, it told rightly whether a magnet has a net moment or is an antiferromagnet in 82 of 96, made strong magnets' net moments 14% too large on average, and gave moments to 13 of 22 that have no magnetic order. Its competing phases and elements may have used any of our builds. Put on one zero, their energies agreed within 0.13 meV per atom in nine of ten, but about one magnetic run in fifty ended in another state."}, "notes": ["The moments are spins alone, and a site's is that within a sphere whose radius is about 0.4 of its atom's shortest bond.", "r²SCAN puts the magnetic metals Cr, Fe and Co too low in energy beside many of their compounds, so one that has been made can seem unstable, most of all where that element is among its competing phases.", "Plain r²SCAN's moments in the antiferromagnetic metals that we tested were about right where the measured ones are large, but 1 to 2 μB too high where those are about 2 μB or less. Plain r²SCAN also gives moments, small or large, to many metals that have no magnetic order."], "caution": "Some of these results are doubtful; see the notes after them.", "values": {"magnetic_order": "antiferromagnetic", "kind_of_order_is_decided_in_this_method": true, "net_moment_μB_per_formula_unit": 0.0, "site_moments_μB": {"Cr": [3.03, -3.03], "Cu": [0.04, -0.04]}, "list_of_orders": [{"order": "the ground state's order (spins opposed in all of the Cr–Cr pairs at 2.89 Å and none at 6.55 Å)", "energy_meV_per_magnetic_atom": -157}, {"order": "spins opposed in none of the Cr–Cr pairs at 2.89 Å and all at 6.55 Å", "energy_meV_per_magnetic_atom": -12.7}, {"order": "parallel spins", "energy_meV_per_magnetic_atom": 0}, {"order": "spins opposed in all of the Cr–Cr pairs at 2.89 Å and all at 6.55 Å", "energy_meV_per_magnetic_atom": 56}]}, "structure": {"cell": {"a": 2.891, "c": 6.547}, "sites": [["Cr", "1a", 0, 0, 0], ["Cu", "1b", 0, 0, 0.5], ["Al", "2h", 0.5, 0.5, 0.2622]], "relaxed_in": "r²SCAN", "starting_structure": "a calculated one from the Alexandria database"}, "ground_state": {"method": "r²SCAN", "program": "dft", "energy_above_hull_meV_per_atom": 47}, "notes_on_the_results": {"notes": ["By their coarse meshes of k-points, the list's energies can be several meV off.", "Spins are opposed in all of the Cr–Cr pairs at 2.89 Å and in none at 4.09 Å. The spins form alternating (110) layers, 2.0 Å apart.", "This is the lowest state found from 14 collinear starts. The list's distances and energies, per Cr, are from rougher runs with fewer k-points, on one structure close to the final one. With the two compared states relaxed and with the full k-points, this state lies 114 meV per Cr below parallel spins. The list leaves out further states, from +58 up."]}}